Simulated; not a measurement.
{"step": "WO2* → WO* + O*", "face": "tetragonal WSi₂(112)", "about": "Part of a network of reactions for the thermal atomic layer deposition of WSi2 on itself. The slab was cut from the crystal at rev-vdW-DF2's lattice (a = 3.226, c = 7.858 Å), and is 8.4 Å thick, with its lowest 57% of atoms held and Si outermost. In rev-vdW-DF2 it had the lowest surface energy of 19 endings of 9 low-index faces that aren't polar, each in its smallest cell, at chemical potentials midway between those of the film's equilibria with its two neighbouring solids. In rev-vdW-DF2's tests of this slab with Cl, CO and an adatom, a finer k-mesh than the energies' moved an energy of adsorption by up to 0.005 eV (0.3%), a wider cell (where the site was the same) by 0.04 eV (2.4%), and more held layers by 0.09 eV (5.5%), where the percentages are of those energies' mean size. Its outer atoms shift off their symmetric places, in patterns that lie within 0.02 eV a cell of one another. The film is taken to be this form of the crystal, though it may grow in another, or be amorphous.", "method": "Plane-wave PAW DFT in our DFT code. rev-vdW-DF2 made the structures and vibrations, from starts that learned potentials proposed, and r²SCAN+rVV10, optB88-vdW and RPBE are single points on those structures. optB88-vdW is close kin to rev-vdW-DF2, so their agreement shows little, and RPBE has no dispersion, so it binds large fragments too weakly. A star marks what is adsorbed. Each fragment is alone in its cell on a clean face, where a film that grows is crowded and rough. Energies are electronic, with no zero-point energy unless they say so. The slab is W24Si60, with its lowest 48 atoms held, in a cell of 1.24 nm² by 25 Å, with a dipole correction. Its k-mesh is 2×2 shifted for structures and 3×3 for energies, which are extrapolated from a Gaussian smearing of 0.2 eV. Each energy had a search for lower electronic states. rev-vdW-DF2's also tested for a magnet, and the other methods have spin only where it found one. Wavenumbers are with the slab held still, so by the reduced mass the stretch of a bond to one of its atoms is too low, by up to about half where that atom is much the lighter. Reactants and products are each at their lowest found, and apart, from runs that aren't among those timed here. Free molecules and solids were relaxed in rev-vdW-DF2 too, in cells and meshes of their own, and each method has one cutoff for them and the slab. Atoms count as bonded within 1.22 times the sum of their covalent radii plus 0.1 Å, and hollows of different stacking aren't told apart.", "search": "The learned potential PET-MAD began 18 scans and 40 guesses with the bonds half made, and refined the lowest, which it also tried at 24 other places. Another learned potential climbed from 32 copies of the lowest tops. DFT tried 3 of the lowest paths, and a lower one may exist. Moves between sites and conformers are taken to be faster than the step. One calculator jumped between all these structures, which is the likely cause of any warning on its trajectory's energy.", "known_errors": ["Against 15 barriers of small molecules on Ru, Rh, Ir and NiAl, derived from measurements (three are those of functionals that match molecular beams, one of them RPBE), the mean absolute error was 0.41 eV (46% of the mean size) in rev-vdW-DF2, 0.50 (55%) in r²SCAN+rVV10, 0.35 (39%) in optB88-vdW and 0.16 (18%) in RPBE. On average rev-vdW-DF2 put the 7 from the gas 0.56 eV (77%) too low, the 5 splittings on the surface 0.29 eV (31%) too low and the 3 recombinations 0.28 eV (22%) too high. In rev-vdW-DF2, 29 differences between them of over 0.2 eV (0.87 on average) were 58% off, and 86% had the right sign. So rev-vdW-DF2 missed our pass mark (0.2 eV and 25%, with differences under 50% off and 85% right in sign). RPBE met it. Trends between faces are barely tested. No measured case had a halogen, a precursor or a large ligand, or was on Mo or a silicide.", "In all 26 whole reactions that were checked against tabulated enthalpies (of metal halides, carbonyls and RuO₄), all four methods put the way from the gaseous precursor to the film too far uphill, by a mean 1.6 to 1.9 eV a molecule (47% to 57% of the mean size). Their spread doesn't show this error, and how it's shared among the steps is unknown.", "A random 162 steps were searched again on PET-MAD alone, about three times as hard and from another seed. In rev-vdW-DF2 its top was over 0.1 eV lower (about 14% of a typical barrier) in 24, and that much higher in 11. Only 10 of the lower ones were converged saddles that lead to the products, and those were at most 0.5 eV lower.", "As a test of the program alone, VASP made r²SCAN+rVV10 single points on the same structures for 1099 steps of smaller fragments without spin. Its barriers differed from our DFT code's by a mean 0.004 eV (0.6% of their mean size), and by at most 0.03."], "outcome": "The top is a saddle that was converged on DFT's forces, with a negative curvature along its mode. DFT relaxations from its two sides gave the structures before and after it. Those could stop at 0.05 eV/Å, so either may be a shelf and no true minimum.", "top_above_the_reactants_eV": {"rev-vdW-DF2": 1.4, "r²SCAN+rVV10": 1.59, "optB88-vdW": 1.37, "RPBE": 1.36, "range": "0.23 eV, 16% of their mean size (0.22 eV without RPBE)"}, "top_above_the_free_molecule_eV": {"rev-vdW-DF2": -4.5, "r²SCAN+rVV10": -4.86, "optB88-vdW": -4.42, "RPBE": -3.53, "range": "1.33 eV, 31% of their mean size (0.44 eV without RPBE)", "signs": "agree"}, "reaction_energy_eV": {"rev-vdW-DF2": 0.23, "r²SCAN+rVV10": 0.24, "optB88-vdW": 0.2, "RPBE": 0.11, "range": "0.13 eV, 67% of their mean size (0.04 eV without RPBE)", "signs": "agree"}, "rates": {"about": "By transition-state theory, at kT/h over the highest in free energy of the top and the two sides, with no tunnelling, diffusion or count of equivalent paths. Where two fragments meet, a constant is per site, and is to be multiplied by both coverages. The adsorbate's atoms vibrate harmonically on a rigid slab, with imaginary modes and those under 50 cm⁻¹ raised to that, which understates the entropy of what is loosely bound.", "°C": [200, 300, 400], "forward": {"rev-vdW-DF2_zero_point_change_to_the_top_eV": -0.04, "rev-vdW-DF2_prefactor_over_the_top_at_300_°C_per_s": "2.1e+13", "log10_rate_constant_per_s": {"rev-vdW-DF2": [-1.3, 1.3, 3.2], "r²SCAN+rVV10": [-3.3, -0.4, 1.7], "optB88-vdW": [-1.0, 1.6, 3.4], "RPBE": [-0.9, 1.6, 3.4], "range": [2.4, 2.0, 1.7], "range_without_RPBE": [2.3, 2.0, 1.7]}}, "backward": {"rev-vdW-DF2_zero_point_change_to_the_top_eV": -0.03, "rev-vdW-DF2_prefactor_over_the_top_at_300_°C_per_s": "8.2e+12", "log10_rate_constant_per_s": {"rev-vdW-DF2": [0.7, 2.9, 4.4], "r²SCAN+rVV10": [-1.3, 1.3, 3.0], "optB88-vdW": [0.8, 2.9, 4.4], "RPBE": [-0.2, 2.1, 3.8], "range": [2.1, 1.6, 1.4], "range_without_RPBE": [2.1, 1.6, 1.4]}}, "from_the_gas": {"about": "Of an ideal gas that is trapped at every collision, and then either leaves or takes this step, on 15 sites a nm².", "collisions_per_site_and_s_at_10_Pa": [5500.0, 5000.0, 4600.0], "log10_chance_per_collision": {"rev-vdW-DF2": [0.0, 0.0, 0.0], "r²SCAN+rVV10": [0.0, 0.0, 0.0], "optB88-vdW": [0.0, 0.0, 0.0], "RPBE": [0.0, 0.0, 0.0], "range": [0.0, 0.0, 0.0], "range_without_RPBE": [0.0, 0.0, 0.0]}}}, "in_rev-vdW-DF2": {"apart": {"WO2*": "W to 5 Si and 2 W; O to 1 Si (×2)", "WO*": "W to 5 Si and 2 W", "O*": "O to 2 Si"}, "along_the_path": {"before": {"eV_against_the_top_on_the_structures_mesh": -0.44, "parting_W1–O2_Å": 2.08, "bonded": "W to 5 Si and 2 W; O to 1 Si and 1 W"}, "top": {"eV_against_the_top_on_the_structures_mesh": 0.0, "parting_W1–O2_Å": 2.54, "bonded": "W to 5 Si and 2 W; O to 2 Si and 1 W"}, "after": {"eV_against_the_top_on_the_structures_mesh": -0.49, "parting_W1–O2_Å": 3.14, "bonded": "W to 5 Si and 2 W; O to 2 Si and 1 W"}}, "at_the_top": {"bonds_to_the_slab_Å": {"W1–Si(s)": [2.55, 2.55, 2.65, 2.7, 2.76], "W1–W(s)": [3.19, 3.36], "O2–Si(s)": [1.78, 1.91], "O2–W(s)": [2.24]}, "own_bonds_Å": {"W1–O3": 1.73}, "bader_charge_e": -1.25, "bader_charges_e": {"W1": 1.09, "O2": -1.5, "O3": -0.84}, "work_function_eV": {"clean": 4.63, "with_it": 5.04}, "d_band_centre_of_the_bonded_atoms_when_clean_eV": -0.31, "largest_move_of_a_slab_atom_Å": 0.33, "wavenumbers_cm-1": "189i 78 98 124 175 180 349 451 920", "structure_Å": "W1 0.00 0.00 0.84; O2 2.39 0.78 0.47; O3 -0.21 -0.08 2.55; Si(s) -0.08 0.09 -1.86; W(s) 2.33 -0.68 -1.22; W(s) -0.90 2.52 -1.19; Si(s) 1.44 1.99 -0.42; Si(s) -1.69 -1.58 -0.44; Si(s) 0.75 -2.31 0.05; Si(s) -2.28 0.83 0.04; Si(s) 4.26 0.79 0.09"}}, "notes": ["No barrier was sought between the gas and its adsorbed state."], "doubts": ["Some of these results are doubtful; see the notes after them."], "notes_on_the_results": {"doubts": ["WO2* moves distant atoms of the slab by up to 0.41 Å, so its energy may include a change of the face itself.", "O* moves distant atoms of the slab by up to 0.49 Å, so its energy may include a change of the face itself."]}, "run_times": ["a search for a fragment's poses with the learned potential PET-MAD (87 atoms): 573 s on 16 vCPUs (AMD EPYC).", "a search for a step's saddles with the learned potential PET-MAD (87 atoms): 1,391 s on 16 vCPUs (AMD EPYC).", "rev-vdW-DF2 search for a saddle and its ends in our DFT code, with the learned potential PET-MAD choosing the steps, 2 runs (87 atoms): 600 to 657 s each on 16 vCPUs (AMD EPYC).", "rev-vdW-DF2 relaxation of a slab in our DFT code (84 atoms): 26 s on 16 vCPUs (AMD EPYC).", "rev-vdW-DF2 single point on a slab in our DFT code, with a search for lower electronic states, 3 runs (84 to 87 atoms): 16 to 317 s each on 16 vCPUs (AMD EPYC).", "r²SCAN+rVV10 single point on a slab in our DFT code, with a search for lower electronic states, 2 runs (84 to 87 atoms): 82 to 127 s each on 16 vCPUs (AMD EPYC).", "optB88-vdW single point on a slab in our DFT code, with a search for lower electronic states, 2 runs (84 to 87 atoms): 29 to 52 s each on 16 vCPUs (AMD EPYC).", "RPBE single point on a slab in our DFT code, with a search for lower electronic states, 2 runs (84 to 87 atoms): 19 to 44 s each on 16 vCPUs (AMD EPYC).", "searches for saddles and their ends with a learned potential, and not DFT (87 atoms): 8 s on one shared H100.", "rev-vdW-DF2 force constants of an adsorbate by finite differences in our DFT code (87 atoms): 245 s on 16 vCPUs (AMD EPYC)."]}